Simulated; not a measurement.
{"formula": "YRuAl", "space_group": "Pnma", "property": "relaxed structure and formation energy", "method": {"name": "r²SCAN", "program": "dft", "known_error": "On alloys and other crystals with few anions or none in our tests, it missed measured formation enthalpies by 0.05 eV per atom and volumes by 1.5% on average. Its competing phases and elements may have used any of our builds. Put on one zero, their energies agreed within 0.13 meV per atom in nine of ten, but about one magnetic run in fifty ended in another state."}, "notes": ["A learned potential took the relaxation's first steps, and DFT finished it. No distortion of lower symmetry was looked for, except any that an order of spins or orbitals brings, so the crystal may be unstable against one.", "The hull is built from a list of measured and predicted phases of these elements, in the same method. Most of those were relaxed by a learned potential and then loosely by DFT, which in a few left the potential's cell as it was.", "In our tests the cohesive energies of 22 transition metals missed by 0.4 eV per atom on average, and a compound carries its elements' errors in proportion.", "The states at the Fermi level are averaged over about 0.1 eV.", "A label such as Y1 counts that element's sites, in the structure's order.", "The formation energy is relative to hcp Y (ferromagnetic in r²SCAN, unlike the real metal; the moments lower that metal by about 40 meV per Y atom), hcp Ru and fcc Al."], "structure": {"cell": {"a": 6.948, "b": 4.086, "c": 15.929}, "sites": [["Y", "4c", 0.0329, 0.25, 0.2192], ["Y", "4c", 0.1572, 0.25, 0.4369], ["Ru", "4c", 0.2304, 0.25, 0.0634], ["Ru", "4c", 0.2588, 0.25, 0.8128], ["Al", "4c", -0.0003, 0.25, 0.9337], ["Al", "4c", 0.1402, 0.25, 0.6503]], "relaxed_in": "r²SCAN", "before_relaxation": {"source": "a guess, made by putting other elements into another crystal's structure, and relaxing or resizing it with learned potentials", "space_group": "Pnma", "cell": {"a": 6.928, "b": 4.114, "c": 15.881}, "sites": [["Y", "4c", 0.0258, 0.25, 0.2203], ["Y", "4c", 0.1574, 0.25, 0.4374], ["Ru", "4c", 0.2297, 0.25, 0.0653], ["Ru", "4c", 0.2672, 0.25, 0.8132], ["Al", "4c", 0.0024, 0.25, 0.9344], ["Al", "4c", 0.1452, 0.25, 0.649]]}}, "values": {"formation_energy_eV_per_atom": -0.586, "energy_above_hull_meV_per_atom": 18, "cohesive_energy_eV_per_atom": 5.26, "band_gap_eV": 0.0, "states_at_fermi_level_per_eV_per_atom": 0.47, "unenhanced_sommerfeld_coefficient_mJ_per_K2_per_mol_of_atoms": 1.12, "density_g_per_cm3": 6.37, "volume_Å3_per_atom": 18.84, "magnetic_order": "none", "dimensions_of_bonding": 3, "is_polar": false, "nearest_neighbours_Å": {"Ru–Al": 2.59, "Y–Ru": 2.84}, "neighbours": {"Y1": "5 Ru (1 at 2.84, 2 at 2.91 and 2 at 2.92 Å), 6 Al (2 at 3.15, 2 at 3.19 and 2 at 3.25 Å) and 4 Y (1 at 3.57 and 3 at 3.61 Å)", "Y2": "5 Ru (2 at 2.90 and 3 at 2.97 Å), 6 Al at 3.14 to 3.40 Å and 4 Y (1 at 3.57, 2 at 3.60 and 1 at 3.61 Å)", "Ru1": "5 Al (2 at 2.59, 1 at 2.62 and 2 at 2.63 Å) and 4 Y (1 at 2.84 and 3 at 2.97 Å)", "Ru2": "3 Al (1 at 2.64, 1 at 2.71 and 1 at 2.72 Å) and 6 Y (2 at 2.90, 2 at 2.91 and 2 at 2.92 Å)", "Al1": "4 Ru (2 at 2.59, 1 at 2.62 and 1 at 2.64 Å), 3 Al (1 at 2.83 and 2 at 2.94 Å) and 5 Y (2 at 3.14, 1 at 3.15 and 2 at 3.19 Å) [distorted cuboctahedron]", "Al2": "4 Ru (2 at 2.63, 1 at 2.71 and 1 at 2.72 Å), 1 Al at 2.83 Å and 7 Y at 3.15 to 3.40 Å"}, "shortest_distances_of_other_pairs_Å": {"Ru–Ru": 4.0}, "lowest_mixture_of_other_formulas": [{"formula": "Y6Ru5Al7", "space_group": "P6_3/mcm", "share_of_atoms": 0.6, "formation_energy_eV_per_atom": -0.647, "structure_is_by_analogy": true}, {"formula": "Y2Ru2Al", "space_group": "Immm", "share_of_atoms": 0.333, "formation_energy_eV_per_atom": -0.506, "structure_is_from": "OQMD"}, {"formula": "RuAl", "space_group": "Pm-3m", "share_of_atoms": 0.067, "formation_energy_eV_per_atom": -0.712, "structure_is_from": "the Materials Project"}], "energy_above_that_mixture_meV_per_atom": 18}, "notes_on_the_results": {"notes": ["Another structure of this formula, one from OQMD in space group Pnma too but with its atoms arranged differently, lies 9 meV per atom below the crystal. That structure has a formation energy of −0.595 eV per atom and 18.9 Å³ per atom, and is listed with 12 atoms in its primitive cell. On its own mesh of k-points, that structure's gap is zero in r²SCAN.", "The relaxed crystal is itself among the listed phases, one built by analogy with a form of CeRuAl.", "No lower state came from starting with parallel or opposed spins."]}, "run_times": {"relaxation_and_ground_state": ["The learned potential PET-MAD, first guess at the structure, which DFT may not use (24 atoms): 10 s on 4 vCPUs (AMD EPYC).", "r²SCAN single point, 2 runs (24 atoms): 42 s (80 k-points, light settings) and 54 s (24 k-points, spin-polarised) on 4 vCPUs (Intel Xeon).", "r²SCAN single point, 11 runs: from 7 s (24 atoms, 96 k-points, light settings) to 1.8 min (48 atoms, 48 k-points, spin-polarised, light settings) on 16 vCPUs, summing to 6.7 min.", "r²SCAN relaxation (24 atoms, 100 k-points, 5 steps): 40 s on 16 vCPUs (Intel Xeon).", "r²SCAN single point with band energies (24 atoms, 96 k-points, bands at 126 k-points): 55 s on 16 vCPUs (Intel Xeon).", "Together these used 2.3 vCPU-hours."]}}